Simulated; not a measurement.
{"fragment": "Ru(acac)2(CO)", "formula": "RuC11H14O5", "abbreviations": {"acac": "acetylacetonate, C5H7O2"}, "face": "Ru(0001)", "about": "Part of a network of reactions for the thermal atomic layer deposition of Ru on itself. The slab was cut from the crystal at rev-vdW-DF2's lattice (a = 2.711, c = 4.276 Å), and is 6.4 Å thick, with its lowest 50% of atoms held. In rev-vdW-DF2's tests of this slab with Cl, CO and an adatom, a finer k-mesh than the energies' moved an energy of adsorption by up to 0.01 eV (0.5%), a wider cell (where the site was the same) by 0.01 eV (0.6%), and more held layers by 0.07 eV (3.3%), where the percentages are of those energies' mean size.", "method": "Plane-wave PAW DFT. rev-vdW-DF2 made the structures and vibrations, from starts that learned potentials proposed, and r²SCAN+rVV10, optB88-vdW and RPBE are single points on those structures. optB88-vdW is close kin to rev-vdW-DF2, so their agreement shows little, and RPBE has no dispersion, so it binds large fragments too weakly. A star marks what is adsorbed. Each fragment is alone in its cell on a clean face, where a film that grows is crowded and rough. Energies are electronic, with no zero-point energy unless they say so. The slab is Ru100, with its lowest 50 atoms held, in a cell of 1.59 nm² by 27.5 Å, with a dipole correction. Its k-mesh is 2×2 shifted for structures and 3×3 shifted for energies, which are extrapolated from a Gaussian smearing of 0.2 eV. Each energy had a search for lower electronic states. rev-vdW-DF2's also tested for a magnet, and the other methods have spin only where it found one. Free molecules and solids were relaxed in rev-vdW-DF2 too, in cells and meshes of their own, and each method has one cutoff for them and the slab. Atoms count as bonded within 1.22 times the sum of their covalent radii plus 0.1 Å, and hollows of different stacking aren't told apart. Wavenumbers are with the slab held still, so by the reduced mass the stretch of a bond to one of its atoms is too low, by up to about half where that atom is much the lighter.", "search": "The learned potential PET-MAD relaxed 64 starts, which were made by docking it at random sites. It then tried 32 changes to the lowest. Another learned potential relaxed 96 more starts. DFT relaxed 4 of the proposed structures.", "known_errors": ["Against 9 binding energies of H, O and small molecules on Ru, Rh and Ir, derived from measurements, the mean absolute error was 0.33 eV (29% of the mean size) in rev-vdW-DF2, 0.49 (43%) in r²SCAN+rVV10, 0.33 (29%) in optB88-vdW and 0.29 (25%) in RPBE. In rev-vdW-DF2, all of them were too strong. RPBE's error is mostly that of NH₃ and two alkanes, which it binds too weakly or not at all. In rev-vdW-DF2, 7 differences between them of over 0.2 eV (0.61 on average) were 25% off, and 100% had the right sign. So rev-vdW-DF2 missed our pass mark (0.2 eV and 25%, with differences under 50% off and 85% right in sign). Trends between faces are barely tested. No measured case had a halogen, a precursor or a large ligand, or was on Mo or a compound.", "In all 26 whole reactions that were checked against tabulated enthalpies (of metal halides, carbonyls and RuO₄), all four methods put the way from the gaseous precursor to the film too far uphill, by a mean 1.6 to 1.9 eV a molecule (47% to 57% of the mean size). Their spread doesn't show this error, and how it's shared among the steps is unknown.", "A random 75 early fragments were searched again, about three times as hard and from another seed. In rev-vdW-DF2 that found a state over 0.1 eV lower (3% of a mean formation energy) in 6 of them, by at most 0.8 eV. The larger ones among them had had about 50 to 65 starts on PET-MAD, where later ones have 112."], "first_starts_that_became_something_else_on_PET-MAD": {"Ru(CH3C(O)CC(CH3)O)(acac)(CO)* + H*": 2, "Ru(CH3C(O)CHC(CH3)OCO)(acac)*": 1, "Ru(acac)(CO)* + acac*": 1}, "formation_energy_eV": {"reaction": "Ru(solid) + 11 CH4(g) + 5 H2O(g) → Ru(acac)2(CO)* + 20 H2(g)", "rev-vdW-DF2": 9.4, "r²SCAN+rVV10": 10.14, "optB88-vdW": 9.04, "RPBE": 15.18, "range": "6.14 eV, 56% of their mean size (1.10 eV without RPBE)", "signs": "agree"}, "in_rev-vdW-DF2": {"bonded": "Ru to 2 Ru; C to 1 Ru (×4); O to 1 Ru (×3); H to 1 Ru", "bonds_to_the_slab_Å": {"Ru1–Ru(s)": [2.41, 2.71], "C8–Ru(s)": [2.27], "O15–Ru(s)": [2.21], "C16–Ru(s)": [2.47], "H19–Ru(s)": [1.88], "O21–Ru(s)": [2.18], "C22–Ru(s)": [2.22], "O29–Ru(s)": [2.08], "C30–Ru(s)": [1.99]}, "own_bonds_Å": {"C2–C6": 1.5, "Ru1–O7": 2.07, "C6–O7": 1.28, "C6–C8": 1.44, "C8–C10": 1.45, "C10–C11": 1.51, "Ru1–O15": 2.04, "C10–O15": 1.33, "C16–H19": 1.19, "C16–C20": 1.49, "Ru1–O21": 2.14, "C20–O21": 1.34, "C20–C22": 1.45, "C22–C24": 1.44, "C24–C25": 1.51, "C24–O29": 1.3, "Ru1–C30": 2.04, "C30–O31": 1.19}, "bader_charge_e": -1.1, "bader_charges_e": {"Ru1": 0.83, "C2": 0.01, "C6": 0.77, "O7": -1.12, "C8": -0.13, "C10": 0.55, "C11": 0.01, "O15": -1.05, "C16": -0.08, "C20": 0.56, "O21": -1.06, "C22": -0.13, "C24": 0.72, "C25": -0.01, "O29": -1.08, "C30": 0.71, "O31": -1.1}, "work_function_eV": {"clean": 5.29, "with_it": 4.25}, "d_band_centre_of_the_bonded_atoms_when_clean_eV": -1.46, "largest_move_of_a_slab_atom_Å": 0.14, "wavenumbers_cm-1": "45 54 58 73 84 92 102 117 121 137 148 163 172 186 198 210 215 229 242 258 267 275 282 288 317 335 344 390 404 406 412 423 439 445 450 457 511 559 567 581 618 649 788 790 859 865 889 896 937 965 972 982 984 991 998 1002 1134 1139 1173 1204 1225 1285 1301 1335 1340 1342 1349 1382 1390 1390 1391 1407 1410 1416 1425 1428 1450 1538 1754 2009 2852 2878 2928 2930 2942 2967 3000 3016 3026 3033 3034 3051 3061", "poses_and_their_eV_above_it_on_the_structures_mesh": [["Ru to 2 Ru; C to 1 Ru (×4); O to 1 Ru (×3); H to 1 Ru", 0.0], ["Ru to 3 Ru; C to 1 Ru (×4); O to 1 Ru (×2)", 0.06], ["Ru to 2 Ru; C to 1 Ru (×6); O to 1 Ru (×4)", 0.07], ["Ru to 3 Ru; O to 1 Ru (×4); C to 1 Ru (×3); C to 2 Ru", 0.24]], "structure_Å": "Ru1 0.00 0.00 2.16; C2 3.94 1.14 3.51; H3 4.36 0.15 3.30; H4 3.90 1.26 4.61; H5 4.61 1.91 3.10; C6 2.55 1.26 2.97; O7 1.76 0.28 3.22; C8 2.15 2.49 2.35; H9 2.84 3.32 2.56; C10 0.76 2.90 2.27; C11 0.39 4.23 2.89; H12 1.05 5.06 2.55; H13 0.53 4.14 3.98; H14 -0.65 4.49 2.68; O15 -0.24 2.03 2.24; C16 2.38 -2.48 2.52; H17 3.07 -3.29 2.78; H18 2.30 -1.75 3.34; H19 2.96 -1.78 1.77; C20 1.04 -2.98 2.14; O21 -0.01 -2.14 2.14; C22 0.83 -4.42 2.25; H23 1.67 -4.96 2.67; C24 -0.43 -5.10 2.35; C25 -0.44 -6.45 3.03; H26 -1.07 -7.17 2.46; H27 0.56 -6.88 3.16; H28 -0.92 -6.32 4.01; O29 -1.59 -4.57 2.11; C30 -2.03 -0.16 2.09; O31 -2.74 -0.27 3.04; Ru(s) 0.99 0.03 -0.04; Ru(s) -1.78 0.01 0.12; Ru(s) 2.37 2.38 0.09; Ru(s) -0.41 2.42 0.07; Ru(s) 2.38 -2.30 0.06; Ru(s) -0.39 -2.29 -0.01; Ru(s) 0.99 -4.69 0.05; Ru(s) -1.76 -4.66 0.03"}, "run_times": ["a search for a fragment's poses with the learned potential PET-MAD (131 atoms): 721 s on 16 vCPUs (AMD EPYC).", "relaxations with a learned potential, and not DFT (131 atoms): 26 s on one shared H100.", "rev-vdW-DF2 relaxation of a slab, 5 runs (100 to 131 atoms): 82 to 695 s each on 16 vCPUs (AMD EPYC).", "rev-vdW-DF2 single point on a slab, with a search for lower electronic states, 4 runs (100 to 131 atoms): 43 to 1,062 s each on 16 vCPUs (AMD EPYC).", "r²SCAN+rVV10 single point on a slab, with a search for lower electronic states, 2 runs (100 to 131 atoms): 330 to 478 s each on 16 vCPUs (AMD EPYC).", "optB88-vdW single point on a slab, with a search for lower electronic states, 2 runs (100 to 131 atoms): 94 to 167 s each on 16 vCPUs (AMD EPYC).", "RPBE single point on a slab, with a search for lower electronic states, 2 runs (100 to 131 atoms): 73 to 93 s each on 16 vCPUs (AMD EPYC).", "rev-vdW-DF2 force constants of an adsorbate by finite differences in the DFT code, 6 runs (131 atoms): 1,033 to 3,039 s each on 16 vCPUs (AMD EPYC, Intel Xeon)."]}